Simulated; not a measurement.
{"material": "amorphous SiO₂/largely crystalline HfO₂ with an oxide layer of 50% Pr and 50% W", "family": "dipole layers between amorphous silica and largely crystalline hafnia", "design": {"dopant": "Pr", "codopant": "W", "share": 50}, "added_cations_1e14_per_cm2": {"Pr": 3.63, "W": 3.63}, "method": "Learned potentials made this structure. NEP89 quenched the two films, and PET-MAD relaxed them, and then, with every mass set to 25 u, melted the middle of the stack at 5000 K, held it at 3200 K for 4.5 ps, cooled it to 1400 K in 9 ps and then to 100 K, and relaxed it. r²SCAN in our DFT code at 500 eV (PAW, Γ point, dipole correction) then relaxed it for up to 12 steps, towards 0.12 eV/Å. Atoms tagged 0 stayed where the potentials put them, and those tagged 2 moved as one body. The undoped stacks' and crystalline oxides' values were calculated beforehand in our DFT code, with the same PAW files. A threshold shift is the vacuum step of a blank, which is the same stack with a layer of HfO₂, less this stack's. The learned potential is poor for open 4f shells, so it melted La in place of Pr, and only the DFT relaxation tells the two apart. There Pr is trivalent, with its 4f electrons held in the core, so their levels are left out of the gap.", "check_against_measurements": "This method missed its check: for six elements, differences between mean shifts were 0.32 V off, where 0.25 was allowed and predicting no change gives 0.44. That supports a large change's direction, and not its size. The other quantities are unchecked. No measured shift was compared for Pr. No measured shift was compared for W.", "limits": "There is no silicon channel, gate metal or fixed charge, and the layer was put at the interface by hand. The potentials have no explicit long-range electrostatics. PET-MAD's energies favour large dipoles more than r²SCAN's do, so it probably exaggerates differences between layers. The slab's free faces can set its gap. The melt's height is fixed by an assumed volume for each oxide, which the added thickness mostly repeats.", "note": "This is one small glass. Its step scatters from glass to glass by 0.6 to 1.2 V, depending on the layer, so only the mean of many is a prediction. A state's shares are as our DFT code divides it among the atoms, and another division would give other shares.", "caution": "Some of these results are doubtful; see the notes after them.", "zero_of_the_shifts": "The blank only adds HfO₂ to HfO₂, which should shift nothing, yet its vacuum step lies 0.26 ± 0.05 V from that of the stack with no layer, for an unknown cause. So the zero of these shifts is unsure by about that much, and those from the blank were mostly more negative than the measured ones.", "threshold_shift_of_all_cells_V": {"mean": -0.408, "standard_error": 0.081, "cells": 127, "mean_from_the_stack_with_no_layer": -0.145}, "r2SCAN": {"vacuum_step_hafnia_less_silica_eV": -2.726, "slab_gap_eV": 2.427, "highest_filled_state_shares": {"O": 0.91, "Si": 0.02, "Hf": 0.0, "W": 0.0, "Pr": 0.07}, "lowest_empty_state_shares": {"O": 0.38, "Si": 0.01, "Hf": 0.05, "W": 0.55, "Pr": 0.01}, "threshold_shift_V": 1.496, "largest_force_left_eV_per_angstrom": 0.112, "dopants": {"Pr": {"effective_coordination_number": 5.08, "oxygen_bond_angstrom": 2.387, "share_of_its_oxygens_on_Si": 0.29, "share_of_its_oxygens_on_Hf": 0.48}, "W": {"effective_coordination_number": 4.25, "oxygen_bond_angstrom": 1.826, "share_of_its_oxygens_on_Si": 0.2, "share_of_its_oxygens_on_Hf": 0.5}}, "Si_O_Si_bridges": 44, "oxygens_on_one_Si": 8, "O_O_bonds": 0}, "structure_from_the_learned_potentials": {"cell_angstrom": [10.5, 10.5, 30.0], "elements": "O Si O O Si Si O O O O O Si O Si O Si O O Si O O O O Si Si O Si O Si O Si O O O Si Si O O Si O O O Si O Si O Si Si Si O O O Si Si O O O Si O O O O O O O Si O O O O O O O O O Hf Hf O O O O O O O O Hf O O O O O O O Hf O O O O O O Hf Hf O O O O Hf O Hf Hf O O O Hf Hf O O O O Hf O O O Hf O Hf O O O Hf Hf Hf O Hf O Hf O Hf Hf Hf Hf O O Hf W O O O O O O Pr O Pr Pr O Pr W W O O O O O W O O O O O", "tags": "10000011001001100010110110111100101010111001000100110000111000100000101021221112222212211222121221111221111112211112122111212222222222111122111111111111111111111111111111", "positions_angstrom": [[8.512, 9.27, 9.57], [5.124, 1.172, 6.174], [5.323, 3.706, 8.512], [8.865, 1.651, 5.876], [7.66, 2.62, 6.395], [10.136, 1.412, 6.847], [6.334, 1.563, 10.127], [2.776, 0.114, 12.829], [8.237, 4.099, 6.143], [4.528, 6.225, 8.518], [0.417, 4.69, 14.48], [8.641, 9.618, 8.003], [7.549, 8.554, 5.152], [3.645, 0.982, 11.843], [5.199, 0.95, 12.37], [0.167, 6.698, 8.538], [8.772, 8.165, 7.301], [3.753, 8.69, 8.979], [2.797, 9.945, 9.387], [9.89, 0.076, 7.725], [9.869, 0.149, 12.374], [3.151, 2.531, 11.708], [0.75, 8.021, 7.741], [9.263, 5.896, 10.846], [9.366, 0.793, 16.6], [2.434, 0.303, 8.037], [7.45, 8.439, 10.464], [8.028, 6.997, 11.013], [2.315, 3.647, 10.92], [3.307, 4.45, 9.933], [5.025, 7.752, 8.562], [9.002, 6.321, 5.333], [3.714, 0.431, 10.309], [10.246, 2.674, 7.875], [9.349, 1.59, 11.949], [6.013, 2.256, 8.708], [9.381, 1.868, 10.334], [3.163, 4.462, 7.114], [10.09, 3.06, 9.491], [1.012, 7.667, 17.069], [6.461, 5.11, 17.382], [3.552, 1.296, 5.793], [1.809, 5.321, 6.812], [9.375, 9.682, 16.417], [9.44, 5.14, 6.361], [1.423, 5.681, 8.365], [2.34, 0.419, 6.428], [0.188, 4.338, 12.895], [8.935, 7.883, 5.693], [7.305, 10.165, 7.279], [1.553, 9.425, 10.224], [10.08, 2.85, 12.7], [4.047, 4.688, 8.506], [1.264, 8.144, 6.192], [5.156, 1.198, 7.811], [0.493, 4.634, 6.092], [6.164, 7.994, 9.647], [6.544, 0.784, 11.533], [9.294, 4.455, 9.997], [9.471, 5.82, 7.839], [0.996, 1.225, 6.022], [10.416, 8.448, 5.289], [9.633, 5.449, 12.345], [2.024, 6.709, 5.946], [6.22, 2.295, 5.683], [6.49, 9.203, 6.231], [7.465, 2.416, 8.0], [5.609, 8.139, 7.086], [10.357, 6.869, 10.104], [2.268, 9.375, 5.905], [1.126, 3.087, 9.984], [5.518, 10.246, 5.496], [4.349, 5.007, 24.798], [8.153, 4.852, 21.068], [6.834, 10.256, 23.031], [8.309, 3.256, 24.417], [4.113, 6.98, 20.694], [5.849, 10.316, 19.286], [0.267, 1.592, 21.166], [1.584, 3.253, 23.032], [4.352, 8.505, 24.795], [6.831, 3.257, 23.035], [9.556, 3.265, 22.83], [4.352, 1.506, 24.795], [5.179, 5.038, 21.124], [5.719, 5.007, 23.325], [4.309, 10.258, 22.838], [7.743, 1.509, 12.351], [6.986, 9.623, 11.549], [1.584, 6.753, 23.034], [1.909, 1.501, 24.845], [9.604, 1.508, 24.784], [6.044, 2.968, 15.064], [0.47, 5.003, 23.317], [0.794, 0.513, 14.748], [7.163, 8.507, 24.846], [1.908, 5.001, 24.847], [0.023, 3.286, 19.101], [5.655, 1.706, 17.288], [1.539, 5.08, 17.05], [9.594, 8.019, 17.579], [0.474, 8.502, 23.314], [4.305, 6.758, 22.839], [10.414, 8.41, 21.228], [5.558, 8.51, 21.199], [3.084, 1.273, 20.397], [6.712, 1.732, 19.144], [7.66, 7.419, 17.544], [9.329, 6.629, 20.814], [0.474, 1.502, 23.314], [7.164, 1.505, 24.845], [5.563, 1.615, 21.138], [8.308, 1.275, 20.421], [6.664, 8.448, 19.068], [1.398, 1.75, 19.184], [1.909, 8.504, 24.845], [2.576, 6.352, 19.633], [6.833, 6.756, 23.035], [1.586, 10.254, 23.029], [1.133, 5.087, 19.16], [7.483, 6.93, 20.144], [5.259, 3.361, 19.164], [9.602, 5.008, 24.791], [9.25, 3.156, 20.664], [9.604, 8.505, 24.786], [8.31, 6.754, 24.418], [4.304, 3.261, 22.84], [9.557, 6.757, 22.83], [7.162, 5.006, 24.848], [3.054, 3.252, 24.424], [8.31, 10.254, 24.415], [5.721, 1.505, 23.324], [9.56, 10.257, 22.83], [3.056, 10.252, 24.421], [8.624, 1.399, 15.238], [6.649, 5.074, 19.58], [2.46, 3.668, 19.807], [4.085, 3.109, 20.751], [3.056, 6.752, 24.424], [5.722, 8.506, 23.323], [4.42, 10.282, 20.727], [0.641, 10.393, 19.196], [0.237, 5.052, 21.111], [9.768, 10.241, 20.582], [6.035, 6.75, 16.559], [6.63, 6.97, 14.958], [8.04, 1.169, 17.536], [7.799, 3.428, 19.152], [9.575, 6.665, 15.938], [9.889, 8.126, 13.452], [4.267, 6.247, 16.421], [3.138, 8.181, 17.592], [2.612, 2.042, 17.619], [4.214, 3.629, 16.731], [1.179, 9.09, 12.434], [2.962, 2.347, 15.102], [8.399, 9.375, 13.935], [6.76, 1.545, 15.803], [0.776, 6.107, 15.687], [6.209, 0.115, 15.015], [1.868, 7.01, 14.685], [2.906, 10.133, 16.29], [10.075, 6.464, 18.95], [5.271, 6.768, 19.101], [1.972, 1.092, 15.902], [0.284, 1.441, 17.063], [3.358, 8.805, 19.94], [1.578, 4.554, 12.072], [5.521, 8.472, 17.223], [8.634, 9.128, 19.219]]}, "structure_after_r2SCAN": {"cell_angstrom": [10.5, 10.5, 30.0], "elements": "O Si O O Si Si O O O O O Si O Si O Si O O Si O O O O Si Si O Si O Si O Si O O O Si Si O O Si O O O Si O Si O Si Si Si O O O Si Si O O O Si O O O O O O O Si O O O O O O O O O Hf Hf O O O O O O O O Hf O O O O O O O Hf O O O O O O Hf Hf O O O O Hf O Hf Hf O O O Hf Hf O O O O Hf O O O Hf O Hf O O O Hf Hf Hf O Hf O Hf O Hf Hf Hf Hf O O Hf W O O O O O O Pr O Pr Pr O Pr W W O O O O O W O O O O O", "tags": "10000011001001100010110110111100101010111001000100110000111000100000101021221112222212211222121221111221111112211112122111212222222222111122111111111111111111111111111111", "positions_angstrom": [[8.495, 9.275, 9.571], [5.124, 1.172, 6.174], [5.323, 3.706, 8.512], [8.865, 1.651, 5.876], [7.66, 2.62, 6.395], [10.136, 1.412, 6.847], [6.345, 1.559, 10.122], [2.809, 0.067, 12.864], [8.237, 4.099, 6.143], [4.528, 6.225, 8.518], [0.395, 4.716, 14.436], [8.641, 9.618, 8.003], [7.549, 8.554, 5.152], [3.638, 0.954, 11.86], [5.205, 0.964, 12.362], [0.167, 6.698, 8.538], [8.772, 8.165, 7.301], [3.753, 8.69, 8.979], [2.788, 9.936, 9.384], [9.89, 0.076, 7.725], [9.966, 0.202, 12.313], [3.123, 2.501, 11.729], [0.75, 8.021, 7.741], [9.256, 5.901, 10.825], [9.269, 0.889, 16.523], [2.434, 0.303, 8.037], [7.442, 8.433, 10.461], [8.018, 6.986, 10.984], [2.319, 3.623, 10.916], [3.311, 4.427, 9.933], [5.025, 7.752, 8.562], [9.002, 6.321, 5.333], [3.7, 0.418, 10.322], [10.246, 2.674, 7.875], [9.368, 1.615, 11.896], [6.013, 2.256, 8.708], [9.353, 1.884, 10.295], [3.163, 4.462, 7.114], [10.093, 3.072, 9.473], [0.851, 7.779, 16.932], [6.361, 5.143, 17.276], [3.552, 1.296, 5.793], [1.809, 5.321, 6.812], [9.224, 9.779, 16.322], [9.44, 5.14, 6.361], [1.423, 5.681, 8.365], [2.34, 0.419, 6.428], [0.184, 4.35, 12.852], [8.935, 7.883, 5.693], [7.305, 10.165, 7.279], [1.545, 9.4, 10.209], [10.066, 2.87, 12.671], [4.047, 4.688, 8.506], [1.264, 8.144, 6.192], [5.156, 1.198, 7.811], [0.493, 4.634, 6.092], [6.145, 7.997, 9.665], [6.539, 0.778, 11.519], [9.3, 4.46, 9.982], [9.471, 5.82, 7.839], [0.996, 1.225, 6.022], [10.416, 8.448, 5.289], [9.633, 5.461, 12.321], [2.024, 6.709, 5.946], [6.22, 2.295, 5.683], [6.49, 9.203, 6.231], [7.465, 2.416, 8.0], [5.609, 8.139, 7.086], [10.359, 6.873, 10.104], [2.268, 9.375, 5.905], [1.119, 3.067, 9.994], [5.518, 10.246, 5.496], [4.091, 5.084, 24.672], [7.94, 4.943, 20.941], [6.576, 10.333, 22.904], [8.05, 3.333, 24.291], [3.928, 7.045, 20.552], [5.673, 10.374, 19.148], [0.05, 1.686, 21.049], [1.326, 3.33, 22.905], [4.093, 8.582, 24.668], [6.573, 3.334, 22.908], [9.298, 3.342, 22.704], [4.094, 1.583, 24.668], [4.964, 5.111, 21.002], [5.461, 5.084, 23.198], [4.051, 10.335, 22.711], [7.772, 1.462, 12.341], [6.991, 9.618, 11.561], [1.326, 6.83, 22.907], [1.651, 1.578, 24.718], [9.346, 1.585, 24.657], [5.98, 3.045, 14.913], [0.212, 5.08, 23.19], [0.736, 0.49, 14.755], [6.905, 8.584, 24.719], [1.65, 5.078, 24.72], [-0.188, 3.384, 18.967], [5.559, 1.782, 17.14], [1.43, 5.221, 16.966], [9.448, 8.075, 17.419], [0.215, 8.579, 23.188], [4.047, 6.835, 22.713], [10.2, 8.489, 21.113], [5.317, 8.579, 21.093], [2.897, 1.336, 20.246], [6.523, 1.792, 19.018], [7.508, 7.47, 17.394], [9.114, 6.719, 20.673], [0.216, 1.579, 23.187], [6.906, 1.582, 24.718], [5.352, 1.676, 21.011], [8.105, 1.346, 20.301], [6.486, 8.511, 18.868], [1.207, 1.85, 19.075], [1.651, 8.581, 24.719], [2.383, 6.438, 19.495], [6.575, 6.833, 22.909], [1.328, 10.331, 22.902], [0.936, 5.168, 19.041], [7.268, 7.011, 19.995], [5.042, 3.436, 19.017], [9.344, 5.085, 24.664], [9.047, 3.24, 20.534], [9.346, 8.582, 24.659], [8.052, 6.831, 24.292], [4.046, 3.338, 22.713], [9.298, 6.834, 22.703], [6.904, 5.083, 24.722], [2.796, 3.329, 24.297], [8.052, 10.332, 24.289], [5.463, 1.582, 23.197], [9.301, 10.334, 22.703], [2.798, 10.329, 24.295], [8.586, 1.528, 15.152], [6.449, 5.14, 19.455], [2.204, 3.752, 19.808], [3.883, 3.176, 20.612], [2.798, 6.829, 24.297], [5.464, 8.584, 23.196], [4.225, 10.342, 20.568], [0.435, 10.495, 19.097], [0.005, 5.139, 20.996], [9.555, 10.316, 20.443], [5.923, 6.743, 16.396], [6.514, 6.878, 14.795], [7.935, 1.284, 17.431], [7.59, 3.491, 19.059], [9.447, 6.695, 15.844], [9.876, 8.146, 13.438], [4.16, 6.185, 16.267], [3.028, 8.092, 17.448], [2.464, 2.217, 17.542], [4.14, 3.674, 16.56], [1.192, 9.057, 12.41], [2.94, 2.301, 15.021], [8.475, 9.624, 13.822], [6.711, 1.646, 15.678], [0.669, 6.199, 15.562], [6.235, 0.176, 14.91], [1.799, 7.109, 14.602], [2.816, 10.197, 16.413], [9.905, 6.557, 18.837], [5.066, 6.823, 18.948], [1.907, 1.128, 15.889], [0.189, 1.518, 16.992], [3.214, 8.866, 19.724], [1.589, 4.552, 12.059], [5.373, 8.468, 17.016], [8.439, 9.194, 19.085]]}, "notes_on_the_results": {"known_limit": "Where our DFT code holds a lanthanide's 4f shell in the core, it uses pslibrary's PAW files with an added f projector. That projector was set by agreement with VASP, so a repeat in VASP isn't wholly independent. "}, "run_times": ["melt and quench of 2 cells with the learned potential PET-MAD, 64 runs (170 atoms): 2,576 to 5,684 s each on 4 vCPUs (AMD EPYC, Intel Xeon).", "r²SCAN relaxation in our DFT code, 128 runs (170 atoms): 158 to 1,750 s each on 16 vCPUs (AMD EPYC, Intel Xeon).", "HSE06 single point in our DFT code, 4 runs (170 atoms): 580 to 999 s each on 16 vCPUs (AMD EPYC, Intel Xeon)."]}